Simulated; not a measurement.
{"formula": "CdS", "space_group": "P6_3mc", "property": "point defect", "of": {"defect": "N on S's site", "site": ["S", "2b", "1/3", "2/3", 0.4382]}, "method": {"name": "r²SCAN+rVV10 supercell at one k-point, searched from several starting structures in PBEsol, corrected for its size, and set against HSE06's band edges", "program": "VASP 6.6.1, with our DFT code for the band edges and the permittivity, and pydefect 0.10.1 for the correction", "known_error": "Twenty-four acceptors' levels were 0.26 eV from measured ones on average, and mostly too deep, and localised holes were up to 0.8 eV too deep; formation energies were 0.5 eV off for Schottky and Frenkel pairs, nearly all in halides, and a like calculation of neutral oxygen vacancies was 0.8 eV off."}, "notes": ["Charges from +3 to −1 were calculated, in a supercell of 56 atoms whose images lie 11.0 Å apart. There, at one mean-value k-point, away from Γ, VASP relaxed 22 defect structures with PBEsol, and then, with r²SCAN+rVV10, the best at each charge that the defect held. A relaxation stops, often at its first step in the second functional, once it is predicted to gain under 4 meV more in the first or 8 meV in the second, and that gain is counted. One that runs out of steps may have up to 50 meV left. The size correction (after Kumagai and Oba) uses a static permittivity of 8.7 to 9.0 by axis. Of two sites it is on the one that is lowest at a charge of −1, by 0.00 eV in PBEsol. Its other charges were started only there, and on another site its levels may differ.", "N₂ is taken as no richer than at 1000 K and 1 bar, and all else is at 0 K.", "The remaining notes are on the crystal's structure and ground state.", "A crystal with this formula and space group has been made, but this one began from another, predicted structure, and needn't have the same arrangement of atoms.", "The gap in r²SCAN+rVV10 is typically 20 to 30% too narrow, by our tests."], "caution": "Some of these results are doubtful; see the notes after them.", "structure": {"cell": {"a": 4.141, "c": 13.489}, "sites": [["Cd", "2a", 0, 0, 0], ["Cd", "2b", "1/3", "2/3", 0.2502], ["S", "2a", 0, 0, 0.188], ["S", "2b", "1/3", "2/3", 0.4382]], "relaxed_in": "r²SCAN+rVV10", "starting_structure": "a calculated one from the Alexandria database"}, "values": {"host_band_gap_eV": 2.18, "stable_charges": null, "transition_levels": [{"charges": "+3/+2", "above_valence_band_eV": 0.12, "below_conduction_band_eV": 2.07}, {"charges": "+2/+1", "above_valence_band_eV": null, "below_conduction_band_eV": null}, {"charges": "+1/0", "above_valence_band_eV": null, "below_conduction_band_eV": null}, {"charges": "0/-1", "above_valence_band_eV": 0.71, "below_conduction_band_eV": 1.48, "kind": "hole localised at the defect"}], "formation_energy_with_fermi_level_at_valence_band_top_eV": {"+3": 2.71, "+2": 2.83, "+1": null, "0": 3.4, "-1": 4.1}, "formation_energy_with_fermi_level_in_mid_gap_eV": 3.01, "growth_for_these_energies": {"favours_the_defect": "most", "chemical_potentials_from_elements_at_0_K_eV": {"N": -1.03, "S": -1.57}, "in_equilibrium_with": ["elemental Cd", "N₂ gas at 1000 K and 1 bar"]}, "unpaired_electrons": {"+3": 2, "+2": 1, "+1": 0, "0": 1, "-1": 0}}, "ground_state": {"method": "r²SCAN+rVV10", "program": "our DFT code", "energy_above_hull_meV_per_atom": 0, "magnetic_order": "none"}, "notes_on_the_results": {"notes": ["Aligned by the mean electrostatic potential, HSE06's valence-band top lies 0.37 eV below r²SCAN+rVV10's, and its conduction-band bottom 0.26 eV above r²SCAN+rVV10's, whose gap is 1.56 eV with the supercell's settings. Unless it is said below, a deep level stays put while those edges move, so its depth changes by that edge's shift.", "The charges' crossing (+2/−1) lies 0.43 eV above the valence-band top. At the level (0/−1) the hole is localised on a single N (one with 4 Cd neighbours). Its energy is taken from the orbital that it empties, in the distorted cell with that orbital filled, since r²SCAN would spread it out, and moves with the valence-band top from r²SCAN to HSE06. In our tests holes that spread this far over their neighbours came out 0.2 to 0.3 eV too deep in a cell of the usual size.", "At a charge of −1, it has 4 Cd at 2.16 Å, where S had 4 Cd at 2.53 Å. At a charge of +2, with one unpaired electron and 77% of the atoms' spin on one N, it has 1 S at 1.67 Å and 2 Cd at 2.27 Å, where S had 4 Cd at 2.53 Å (of which 2 Cd are now 3.04 to 4.51 Å away), and lies 1.3 Å off the site, and one S atom has moved 1.5 Å towards the defect's site. At a charge of +3, with two unpaired electrons and 84% of the atoms' spin on one N and one S, it has 1 S at 1.58 Å and 2 Cd at 2.38 Å, where S had 4 Cd at 2.53 Å (of which 2 Cd are now 3.24 to 4.21 Å away), and lies 1.1 Å off the site, and one S atom has moved 1.8 Å towards the defect's site. At a charge of 0 the defect has the localised hole. 41% of its orbital is on one N, with 15% in all on two Cd and 7% on one S nearby. The N's 4 bonds to Cd, of 2.16 Å, lengthen by between 0.03 and 0.11 Å.", "At a charge of +1 it or the atoms near it can rearrange, but the best such structure that was found misses being stable by 0.28 eV where it comes nearest: it has 1 S at 1.80 Å and 3 Cd at 2.24 Å, where S had 4 Cd at 2.53 Å (of which 1 Cd is now 4.36 Å away), and lies 1.2 Å off the site, and one S atom has moved 1.2 Å towards the defect's site.", "The following capture's numbers are only for information, and aren't settled, since the carrier is loosely trapped, and in GaN such a one's emission came out 0.8 eV too low. At a charge of 0 the defect can capture an electron from the conduction-band bottom, which frees 1.48 eV. The atoms then move, by 2.4 amu^½ Å in mass-weighted distance, and give 0.30 eV to phonons, so the emission peaks at 1.17 eV. Of that relaxation, 0.12 eV is the correction for the cell's size, mostly for the ions' polarisation beyond it. The motion and its forces are only those within the cell. By the forces that set off that motion, the phonons' mean energy is 30 meV, and so the Huang–Rhys factor is 10. That makes the band 0.22 eV wide at half its height in the cold, and 0.31 eV at 300 K. The two states' parabolas cross 1.1 eV up, which is the classical barrier to capture without light. Any error in HSE06's gap passes into these energies.", "That near the valence-band top, and at so high a charge, (+3/+2) may not lie in the gap at all, given the error of the correction for the cell's size.", "The closed shell at a charge of +1 came out unstable beside a stable open one, from whose structure it wasn't started. So a lower form or spin of it may have been missed, and its energy and levels aren't settled.", "These numbers aren't settled, and are only for information. The charges that came out stable are +3, +2, 0 and −1. With the Fermi level at the valence-band top, the formation energy came out at 3.39 eV at a charge of +1. Counted from the valence-band top, the runs put the level (+2/0) at 0.28 eV.", "The level (+3/+2) lies inside r²SCAN's own valence band, and would leave the gap if it moved with that edge to HSE06's. Each charge's spin was chosen at a k-point that splits degenerate levels, and in PBEsol unless another came close there, so a higher one may be the true one. Only the nearest neighbours are listed, so longer bonds may be left out."]}, "run_times": {"this_property": ["Our DFT code, r²SCAN single point, 2 runs (8 atoms): 5 s (72 k-points) and 13 s (243 k-points) on 4 vCPUs (AMD EPYC).", "Our DFT code, r²SCAN single point with band energies, 3 runs (8 atoms): from 8 s (72 k-points, bands at 46 k-points) to 10 s (147 k-points, bands at 4 k-points) on 4 vCPUs (AMD EPYC), summing to 27 s.", "Our DFT code, HSE06 single point (8 atoms, 72 k-points): 27 s on 16 vCPUs (AMD EPYC).", "Our DFT code, r²SCAN DFPT Γ-point phonons, permittivity and Born charges with their ground state (8 atoms, 98 k-points, 300-point k-mesh for the density and further k-points of its own for the field's response): 65 s on 16 vCPUs (AMD EPYC).", "pydefect, finite-size charge corrections, 28 runs: 1 to 3 s each on 4 vCPUs, summing to 63 s.", "Its runs, timed or not, include those on the perfect crystal, and any on an element, but not those behind its hull of competing phases."]}}